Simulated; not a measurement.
{"formula": "Ba2SiTe2S2", "space_group": "P2_1/m", "property": "dielectric response", "method": {"name": "r²SCAN perturbation theory for the field, and r²SCAN+rVV10 finite displacements for the vibrations, at 0 K", "program": "dft", "known_error": "In our tests against measurements, in r²SCAN, electronic permittivities of main-group and closed-shell compounds were typically 4% too high (65 crystals), and static ones under 20 were 4% off (85, mostly measured at room temperature)."}, "notes": ["The indices and the reflectance, at normal incidence, hold well below the gap and above the vibrations, and the polarisability is by Clausius and Mossotti's relation. A single permittivity is a mean over directions, and the single index and the reflectance follow from the mean electronic permittivity. The principal indices are listed lowest first, and the birefringence is their spread.", "Tensors have x along a and y in the plane of a and b, and a Born tensor is that of the atom at its site's listed position, with a row for each direction of the field. An element's sites are numbered in the structure's order.", "The listed frequencies are harmonic, at Γ and transverse, with each degenerate set given once. Stability away from Γ wasn't calculated.", "The values leave out spin–orbit coupling.", "The remaining notes are on the crystal's structure and ground state.", "The gap in r²SCAN+rVV10 is typically 20 to 30% too narrow, by our tests.", "With spin–orbit coupling a gap in r²SCAN+rVV10 is usually too narrow, so it needn't be nearer the real one than the gap without."], "values": {"static_permittivity": 10.6, "electronic_permittivity": 5.52, "ionic_permittivity": 5.08, "refractive_index": 2.35, "principal_refractive_indices": [2.313, 2.319, 2.416], "birefringence": 0.103, "reflectance_below_the_gap": 0.162, "electronic_polarisability_Å3_per_formula_unit": 31.5, "static_permittivity_tensor": [[10.6, 0, 0.3], [0, 10.6, 0], [0.3, 0, 10.6]], "electronic_permittivity_tensor": [[5.44, 0, -0.16], [0, 5.35, 0], [-0.16, 0, 5.77]], "born_charges_e": [{"site": "Ba1", "mean": 2.53, "tensor": [[2.85, 0, -0.25], [0, 2.66, 0], [-0.05, 0, 2.07]]}, {"site": "Ba2", "mean": 2.87, "tensor": [[2.54, 0, 0.26], [0, 2.8, 0], [0.03, 0, 3.28]]}, {"site": "Si", "mean": 2.42, "tensor": [[2.36, 0, -0.29], [0, 2.04, 0], [-0.28, 0, 2.87]]}, {"site": "Te1", "mean": -1.95, "tensor": [[-2.33, 0, 0.55], [0, -1.54, 0], [0.73, 0, -1.97]]}, {"site": "Te2", "mean": -1.82, "tensor": [[-1.6, 0, -0.25], [0, -1.49, 0], [-0.44, 0, -2.37]]}, {"site": "S", "mean": -2.03, "tensor": [[-1.91, -0.21, -0.01], [-0.17, -2.23, -0.1], [0.01, -0.07, -1.94]]}], "infrared_active_frequencies_cm-1": [50, 62, 68, 71, 81, 90, 99, 109, 112, 135, 175, 184, 203, 206, 287, 381, 488, 511], "permittivity_that_each_adds": [0.03, 0.23, 0.22, 1.01, 0.01, 0.95, 0.72, 0.23, 0.28, 0.46, 0.13, 0.01, 0.09, 0.23, 0.07, 0.24, 0.09, 0.11], "other_optical_frequencies_cm-1": [42, 55, 63, 66, 67, 78, 80, 86, 90, 94, 96, 109, 129, 176, 189, 196, 217, 286, 377, 484, 511], "highest_polar_longitudinal_frequency_cm-1": 527}, "structure": {"cell": {"a": 7.223, "b": 6.99, "c": 9.173, "beta": 108.55}, "sites": [["Ba", "2e", 0.2069, 0.25, 0.0474], ["Ba", "2e", 0.2251, 0.25, 0.5578], ["Si", "2e", 0.7971, 0.25, 0.2035], ["Te", "2e", 0.6079, 0.25, 0.3906], ["Te", "2e", 0.6268, 0.25, 0.9188], ["S", "4f", 0.0148, 0.5082, 0.7459]], "relaxed_in": "r²SCAN+rVV10", "starting_structure": "a calculated one from the Open Quantum Materials Database"}, "ground_state": {"method": "r²SCAN+rVV10", "program": "dft", "energy_above_hull_meV_per_atom": 0, "magnetic_order": "none"}, "notes_on_the_results": {"notes": ["Of the 5.08 that the ions add to the mean permittivity, 1.01 comes from the vibration at 71 cm⁻¹ (kinetic energy 53% Te and 38% Ba), 0.95 from that at 90 cm⁻¹ (56% Ba and 43% Te) and 0.72 from that at 99 cm⁻¹ (48% Ba and 47% Te). The lowest vibration that adds 0.1 or more is at 62 cm⁻¹ (74% Ba and 24% Te), and adds 0.23. The polar vibrations' mean frequency, weighted by what each adds and taken over inverse squares, is 94 cm⁻¹.", "The lowest optical vibration's kinetic energy is 46% Ba and 45% Te, and the highest one's 61% Si and 39% S.", "The structure's symmetry forbids piezoelectricity."]}, "run_times": {"this_property": ["r²SCAN+rVV10 finite-difference Γ-point phonons with their ground state (14 atoms, 36 k-points): 3.1 min on 16 vCPUs (Intel Xeon).", "r²SCAN DFPT permittivity and Born charges with their ground state (14 atoms, 36 k-points, further k-points of its own for the field's response): 42 s on 16 vCPUs (AMD EPYC).", "Together these used 62 vCPU-minutes."]}}